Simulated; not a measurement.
{"material": "Al₀.₆₈₇₅Ga₀.₃₁₂₅N/In₀.₁₂₅Ga₀.₈₇₅N on GaN(0001)", "family": "junctions of wurtzite nitrides and oxides", "design": {"substrate": "GaN", "face": "0001", "first": "Al0.6875Ga0.3125N", "second": "In0.125Ga0.875N"}, "junction": "Al₀.₆₈₇₅Ga₀.₃₁₂₅N/In₀.₁₂₅Ga₀.₈₇₅N on GaN(0001)", "substrate": "GaN", "face": "0001", "method": "VASP. Each layer is strained to the substrate's lattice and relaxed in r²SCAN+rVV10. Its band edges are HSE06's, plus the shift that spin–orbit coupling gives the valence edge in r²SCAN. A superlattice of the two, relaxed in r²SCAN, lines them up. An alloy's conduction edge is the centre of its lowest unfolded valley.", "check_against_measurements": {"summary": "Against ten measured wurtzite junctions, all with GaN or ZnO as one side, changes in the barrier for holes were worse than predicting none. That comes from ScAlN on GaN, which missed a second-hand value (Jin et al., 2020, as quoted by Lonergan et al., 2026) by 0.79 eV. Our DFT code gives the same barrier within 0.01, and the cause is unchecked. Scandium was left out of these rules after that was seen. The other nine missed by 0.07 on average, where their measured barriers average only 0.11 and none is over 0.25, so they miss the bar too. Of four barriers for electrons, two came out at about half the measured value, and one at over twice it. Larger barriers are unchecked, and the gaps weren't scored.", "properties": {"barrier for electrons": {"bar": "missed, with only four measured junctions against the six needed, which were 0.18 eV off on barriers that average 0.33", "least_change_taken_as_resolved": "0.35 eV"}, "barrier for holes": {"bar": "missed, with an error in a change of 0.25 eV, or 0.09 without one junction with scandium, where predicting no change has 0.17 and the bar is half of that", "least_change_taken_as_resolved": "0.35 eV"}}, "failed": {"barrier for holes, counting one junction with scandium, which was then left out of the family": "an error in a change of 0.25 eV, against a bar of 0.09 and 0.17 for predicting no change"}}, "limits": "The atoms are at rest and the interfaces abrupt. Each layer is taken as coherent and uniform, whether or not it could be grown so. This method's gaps are mostly too small, by up to about 0.3 eV in cubic III–V compounds, 0.5 in cubic II–VI ones and 0.9 in ZnO, so it can close a narrow gap that is really open. On this polar face the layers' polarisation gives them fields. The barriers are the steps at the interfaces, without those. An alloy's small cell can split its top valence bands without any strain, which lifts its valence edge. The small cell also mixes the valleys, so the conduction edge can lie 0.3 eV above the cell's lowest level, and is then uncertain by about 0.1. The line-up is the mean over two cuts of the alloy's cell, of which the first is shown.", "definition": "A barrier is the step in energy that a carrier meets in passing from the first layer into the second, as the mean of the superlattice's two interfaces. For electrons it is the second layer's conduction edge less the first's, and for holes the first layer's valence edge less the second's.", "barriers_eV": {"HSE06": {"electrons": -1.17, "holes": -0.549}, "HSE06 with spin–orbit coupling": {"electrons": -1.17, "holes": -0.531}}, "alignment_as_calculated": "of type I, with both carriers in the second layer", "fields_along_0001_in_the_superlattices_layers_MV_per_cm": [5.0, -4.3], "first_layer": {"material": "Al0.6875Ga0.3125N", "cell": "one special quasirandom structure of 32 atoms", "unstrained_a_by_Vegards_law_A": 3.127, "mean_strain_in_plane_percent": 1.76, "strain_along_growth_axis_percent": -0.78, "mean_tensile_stress_in_plane_GPa": 8.1, "mean_bond_lengths_A": {"Al–N": 1.91, "Ga–N": 1.959}, "band_gap_eV": {"HSE06": 4.448, "HSE06 with spin–orbit coupling": 4.447}, "HSE06_valleys_above_conduction_edge_eV": {"Γ": [0.0], "U": [1.41, 1.42, 1.42], "K": [1.91], "M": [2.0, 2.0, 2.01]}, "r2SCAN_splitting_of_top_two_valence_bands_by_strain_and_the_cells_low_symmetry_eV": 0.173, "structure_before_relaxing": {"cell_A": [[6.364, 0.0, 0.0], [-3.182, 5.511, 0.0], [0.0, 0.0, 9.967]], "symbols": ["Al", "N", "Al", "N", "Al", "N", "Ga", "N", "Al", "N", "Al", "N", "Al", "N", "Ga", "N", "Al", "N", "Ga", "N", "Al", "N", "Ga", "N", "Ga", "N", "Al", "N", "Al", "N", "Al", "N"], "positions_A": [[0.0, 1.837, 1.246], [0.0, 1.837, 3.115], [1.591, 0.919, 3.738], [1.591, 0.919, 0.623], [0.0, 1.837, 6.229], [0.0, 1.837, 8.098], [1.591, 0.919, 8.721], [1.591, 0.919, 5.607], [-1.591, 4.593, 1.246], [-1.591, 4.593, 3.115], [0.0, 3.674, 3.738], [0.0, 3.674, 0.623], [-1.591, 4.593, 6.229], [-1.591, 4.593, 8.098], [0.0, 3.674, 8.721], [0.0, 3.674, 5.607], [3.182, 1.837, 1.246], [3.182, 1.837, 3.115], [4.773, 0.919, 3.738], [4.773, 0.919, 0.623], [3.182, 1.837, 6.229], [3.182, 1.837, 8.098], [4.773, 0.919, 8.721], [4.773, 0.919, 5.607], [1.591, 4.593, 1.246], [1.591, 4.593, 3.115], [3.182, 3.674, 3.738], [3.182, 3.674, 0.623], [1.591, 4.593, 6.229], [1.591, 4.593, 8.098], [3.182, 3.674, 8.721], [3.182, 3.674, 5.607]]}, "structure_after_relaxing": {"cell_A": [[6.364, 0.0, 0.0], [-3.182, 5.511, 0.0], [0.0, 0.0, 9.993]], "symbols": ["Al", "N", "Al", "N", "Al", "N", "Ga", "N", "Al", "N", "Al", "N", "Al", "N", "Ga", "N", "Al", "N", "Ga", "N", "Al", "N", "Ga", "N", "Ga", "N", "Al", "N", "Al", "N", "Al", "N"], "positions_A": [[0.004, 1.838, 1.248], [0.035, 1.859, 3.147], [1.593, 0.918, 3.724], [1.591, 0.915, 0.702], [0.007, 1.839, 6.196], [0.006, 1.837, 8.085], [1.591, 0.915, 8.723], [1.594, 0.917, 5.628], [-1.595, 4.59, 1.248], [-1.594, 4.591, 3.158], [-0.006, 3.674, 3.734], [-0.038, 3.655, 0.682], [-1.594, 4.593, 6.197], [-1.627, 4.575, 8.096], [-0.005, 3.675, 8.713], [-0.002, 3.676, 5.637], [3.179, 1.844, 1.236], [3.146, 1.863, 3.136], [4.77, 0.925, 3.737], [4.774, 0.959, 0.686], [3.175, 1.842, 6.21], [3.176, 1.878, 8.107], [4.773, 0.921, 8.711], [4.77, 0.919, 5.693], [1.598, 4.586, 1.238], [1.593, 4.552, 3.193], [3.187, 3.672, 3.738], [3.223, 3.655, 0.626], [1.593, 4.585, 6.208], [1.626, 4.57, 8.112], [3.186, 3.674, 8.714], [3.184, 3.672, 5.634]]}}, "second_layer": {"material": "In0.125Ga0.875N", "cell": "one special quasirandom structure of 32 atoms", "unstrained_a_by_Vegards_law_A": 3.227, "mean_strain_in_plane_percent": -1.39, "strain_along_growth_axis_percent": 0.8, "mean_tensile_stress_in_plane_GPa": -6.1, "mean_bond_lengths_A": {"Ga–N": 1.944, "In–N": 2.089}, "band_gap_eV": {"HSE06": 2.729, "HSE06 with spin–orbit coupling": 2.746}, "HSE06_valleys_above_conduction_edge_eV": {"Γ": [0.0], "U": [2.35, 2.32, 2.35], "K": [3.23], "M": [3.54, 3.53, 3.54]}, "r2SCAN_splitting_of_top_two_valence_bands_by_strain_and_the_cells_low_symmetry_eV": 0.017, "structure_before_relaxing": {"cell_A": [[6.364, 0.0, 0.0], [-3.182, 5.511, 0.0], [0.0, 0.0, 10.585]], "symbols": ["In", "N", "Ga", "N", "Ga", "N", "Ga", "N", "Ga", "N", "In", "N", "Ga", "N", "Ga", "N", "Ga", "N", "Ga", "N", "Ga", "N", "Ga", "N", "Ga", "N", "Ga", "N", "Ga", "N", "Ga", "N"], "positions_A": [[0.0, 1.837, 1.323], [0.0, 1.837, 3.308], [1.591, 0.919, 3.969], [1.591, 0.919, 0.662], [0.0, 1.837, 6.616], [0.0, 1.837, 8.6], [1.591, 0.919, 9.262], [1.591, 0.919, 5.954], [-1.591, 4.593, 1.323], [-1.591, 4.593, 3.308], [0.0, 3.674, 3.969], [0.0, 3.674, 0.662], [-1.591, 4.593, 6.616], [-1.591, 4.593, 8.6], [0.0, 3.674, 9.262], [0.0, 3.674, 5.954], [3.182, 1.837, 1.323], [3.182, 1.837, 3.308], [4.773, 0.919, 3.969], [4.773, 0.919, 0.662], [3.182, 1.837, 6.616], [3.182, 1.837, 8.6], [4.773, 0.919, 9.262], [4.773, 0.919, 5.954], [1.591, 4.593, 1.323], [1.591, 4.593, 3.308], [3.182, 3.674, 3.969], [3.182, 3.674, 0.662], [1.591, 4.593, 6.616], [1.591, 4.593, 8.6], [3.182, 3.674, 9.262], [3.182, 3.674, 5.954]]}, "structure_after_relaxing": {"cell_A": [[6.364, 0.0, 0.0], [-3.182, 5.511, 0.0], [0.0, 0.0, 10.58]], "symbols": ["In", "N", "Ga", "N", "Ga", "N", "Ga", "N", "Ga", "N", "In", "N", "Ga", "N", "Ga", "N", "Ga", "N", "Ga", "N", "Ga", "N", "Ga", "N", "Ga", "N", "Ga", "N", "Ga", "N", "Ga", "N"], "positions_A": [[-0.0, 1.828, 1.326], [-0.0, 1.738, 3.425], [1.599, 0.904, 4.005], [1.693, 0.876, 0.579], [0.0, 1.809, 6.657], [0.0, 1.827, 8.619], [1.611, 0.916, 9.232], [1.597, 0.903, 5.971], [-1.595, 4.608, 1.275], [-1.681, 4.654, 3.225], [0.0, 3.714, 4.041], [0.0, 3.783, 0.592], [-1.615, 4.591, 6.662], [-1.61, 4.591, 8.602], [-0.0, 3.689, 9.224], [-0.0, 3.672, 6.148], [3.182, 1.829, 1.317], [3.182, 1.833, 3.306], [4.765, 0.904, 4.005], [4.671, 0.876, 0.579], [3.182, 1.84, 6.606], [3.182, 1.848, 8.557], [4.753, 0.916, 9.232], [4.767, 0.903, 5.971], [1.595, 4.608, 1.275], [1.681, 4.654, 3.225], [3.182, 3.686, 3.942], [3.182, 3.664, 0.644], [1.615, 4.591, 6.662], [1.61, 4.591, 8.602], [3.182, 3.664, 9.265], [3.182, 3.675, 5.924]]}}, "superlattice_before_relaxing": {"cell_A": [[6.364, 0.0, 0.0], [-3.182, 5.511, 0.0], [0.0, 0.0, 30.859]], "symbols": ["Al", "N", "Al", "N", "Al", "N", "Ga", "N", "Al", "N", "Al", "N", "Al", "N", "Ga", "N", "Al", "N", "Ga", "N", "Al", "N", "Ga", "N", "Ga", "N", "Al", "N", "Al", "N", "Al", "N", "Al", "N", "Al", "N", "Al", "N", "Al", "N", "Al", "N", "Ga", "N", "Ga", "N", "Al", "N", "In", "N", "Ga", "N", "Ga", "N", "Ga", "N", "Ga", "N", "In", "N", "Ga", "N", "Ga", "N", "Ga", "N", "Ga", "N", "Ga", "N", "Ga", "N", "Ga", "N", "Ga", "N", "Ga", "N", "Ga", "N", "In", "N", "Ga", "N", "Ga", "N", "In", "N", "Ga", "N", "Ga", "N", "Ga", "N", "Ga", "N"], "positions_A": [[0.004, 1.838, 1.248], [0.035, 1.859, 3.147], [1.593, 0.918, 3.724], [1.591, 0.915, 0.702], [0.007, 1.839, 6.196], [0.006, 1.837, 8.085], [1.591, 0.915, 8.723], [1.594, 0.917, 5.628], [-1.595, 4.59, 1.248], [-1.594, 4.591, 3.158], [-0.006, 3.674, 3.734], [-0.038, 3.655, 0.682], [-1.594, 4.593, 6.197], [-1.627, 4.575, 8.096], [-0.005, 3.675, 8.713], [-0.002, 3.676, 5.637], [3.179, 1.844, 1.236], [3.146, 1.863, 3.136], [4.77, 0.925, 3.737], [4.774, 0.959, 0.686], [3.175, 1.842, 6.21], [3.176, 1.878, 8.107], [4.773, 0.921, 8.711], [4.77, 0.919, 5.693], [1.598, 4.586, 1.238], [1.593, 4.552, 3.193], [3.187, 3.672, 3.738], [3.223, 3.655, 0.626], [1.593, 4.585, 6.208], [1.626, 4.57, 8.112], [3.186, 3.674, 8.714], [3.184, 3.672, 5.634], [0.004, 1.838, 11.241], [0.035, 1.859, 13.14], [1.593, 0.918, 13.717], [1.591, 0.915, 10.695], [-1.595, 4.59, 11.241], [-1.594, 4.591, 13.151], [-0.006, 3.674, 13.727], [-0.038, 3.655, 10.675], [3.179, 1.844, 11.229], [3.146, 1.863, 13.129], [4.77, 0.925, 13.73], [4.774, 0.959, 10.679], [1.598, 4.586, 11.231], [1.593, 4.552, 13.186], [3.187, 3.672, 13.731], [3.223, 3.655, 10.619], [0.0, 1.828, 16.316], [0.0, 1.738, 18.414], [1.599, 0.904, 18.994], [1.693, 0.876, 15.569], [0.0, 1.809, 21.647], [0.0, 1.827, 23.609], [1.611, 0.916, 24.221], [1.597, 0.903, 20.96], [-1.595, 4.608, 16.265], [-1.681, 4.654, 18.215], [0.0, 3.714, 19.031], [0.0, 3.783, 15.582], [-1.615, 4.591, 21.652], [-1.61, 4.591, 23.592], [-0.0, 3.689, 24.214], [0.0, 3.672, 21.138], [3.182, 1.829, 16.307], [3.182, 1.833, 18.295], [4.765, 0.904, 18.994], [4.671, 0.876, 15.569], [3.182, 1.84, 21.596], [3.182, 1.848, 23.547], [4.753, 0.916, 24.221], [4.767, 0.903, 20.96], [1.595, 4.608, 16.265], [1.681, 4.654, 18.215], [3.182, 3.686, 18.932], [3.182, 3.664, 15.633], [1.615, 4.591, 21.652], [1.61, 4.591, 23.592], [3.182, 3.664, 24.254], [3.182, 3.675, 20.913], [0.0, 1.828, 26.895], [0.0, 1.738, 28.994], [1.599, 0.904, 29.574], [1.693, 0.876, 26.148], [-1.595, 4.608, 26.844], [-1.681, 4.654, 28.794], [0.0, 3.714, 29.61], [0.0, 3.783, 26.161], [3.182, 1.829, 26.886], [3.182, 1.833, 28.875], [4.765, 0.904, 29.574], [4.671, 0.876, 26.148], [1.595, 4.608, 26.844], [1.681, 4.654, 28.794], [3.182, 3.686, 29.511], [3.182, 3.664, 26.213]]}, "superlattice_after_relaxing": {"cell_A": [[6.364, 0.0, 0.0], [-3.182, 5.511, 0.0], [0.0, 0.0, 30.859]], "symbols": ["Al", "N", "Al", "N", "Al", "N", "Ga", "N", "Al", "N", "Al", "N", "Al", "N", "Ga", "N", "Al", "N", "Ga", "N", "Al", "N", "Ga", "N", "Ga", "N", "Al", "N", "Al", "N", "Al", "N", "Al", "N", "Al", "N", "Al", "N", "Al", "N", "Al", "N", "Ga", "N", "Ga", "N", "Al", "N", "In", "N", "Ga", "N", "Ga", "N", "Ga", "N", "Ga", "N", "In", "N", "Ga", "N", "Ga", "N", "Ga", "N", "Ga", "N", "Ga", "N", "Ga", "N", "Ga", "N", "Ga", "N", "Ga", "N", "Ga", "N", "In", "N", "Ga", "N", "Ga", "N", "In", "N", "Ga", "N", "Ga", "N", "Ga", "N", "Ga", "N"], "positions_A": [[0.003, 1.816, 1.262], [0.033, 1.84, 3.152], [1.59, 0.916, 3.746], [1.598, 0.902, 0.675], [0.006, 1.838, 6.209], [0.005, 1.837, 8.084], [1.589, 0.915, 8.734], [1.595, 0.917, 5.634], [-1.606, 4.594, 1.288], [-1.608, 4.593, 3.178], [-0.01, 3.665, 3.735], [-0.04, 3.655, 0.815], [-1.593, 4.59, 6.206], [-1.626, 4.576, 8.092], [-0.006, 3.674, 8.721], [-0.004, 3.671, 5.631], [3.177, 1.836, 1.236], [3.142, 1.859, 3.13], [4.766, 0.923, 3.76], [4.765, 0.947, 0.661], [3.173, 1.839, 6.228], [3.176, 1.876, 8.11], [4.774, 0.92, 8.72], [4.767, 0.918, 5.7], [1.61, 4.589, 1.28], [1.599, 4.551, 3.216], [3.185, 3.665, 3.763], [3.223, 3.653, 0.619], [1.589, 4.581, 6.216], [1.623, 4.569, 8.107], [3.186, 3.675, 8.711], [3.183, 3.666, 5.643], [0.003, 1.842, 11.253], [0.034, 1.867, 13.147], [1.609, 0.918, 13.694], [1.588, 0.918, 10.692], [-1.6, 4.59, 11.237], [-1.601, 4.592, 13.129], [-0.007, 3.697, 13.72], [-0.038, 3.656, 10.669], [3.179, 1.852, 11.22], [3.145, 1.878, 13.1], [4.751, 0.927, 13.713], [4.776, 0.962, 10.674], [1.602, 4.586, 11.23], [1.599, 4.553, 13.169], [3.188, 3.674, 13.734], [3.222, 3.658, 10.6], [0.013, 1.835, 16.33], [0.001, 1.741, 18.432], [1.599, 0.907, 18.999], [1.694, 0.876, 15.566], [-0.0, 1.809, 21.635], [0.001, 1.826, 23.606], [1.613, 0.914, 24.201], [1.597, 0.902, 20.969], [-1.597, 4.614, 16.276], [-1.685, 4.658, 18.23], [-0.003, 3.717, 19.03], [-0.003, 3.788, 15.6], [-1.614, 4.589, 21.645], [-1.609, 4.589, 23.59], [0.002, 3.688, 24.197], [0.0, 3.672, 21.142], [3.173, 1.837, 16.318], [3.177, 1.836, 18.312], [4.763, 0.906, 18.991], [4.674, 0.881, 15.636], [3.183, 1.84, 21.589], [3.184, 1.847, 23.544], [4.754, 0.914, 24.203], [4.767, 0.903, 20.964], [1.598, 4.604, 16.283], [1.682, 4.652, 18.236], [3.182, 3.688, 18.936], [3.185, 3.669, 15.636], [1.616, 4.59, 21.642], [1.612, 4.589, 23.588], [3.183, 3.662, 24.241], [3.183, 3.674, 20.921], [0.003, 1.825, 26.863], [0.004, 1.736, 28.971], [1.602, 0.904, 29.55], [1.697, 0.875, 26.133], [-1.594, 4.609, 26.818], [-1.684, 4.659, 28.77], [-0.001, 3.717, 29.557], [0.003, 3.784, 26.154], [3.183, 1.827, 26.864], [3.182, 1.834, 28.857], [4.766, 0.911, 29.545], [4.672, 0.874, 26.137], [1.6, 4.608, 26.824], [1.689, 4.658, 28.784], [3.19, 3.686, 29.488], [3.184, 3.662, 26.205]]}, "run_times": ["r²SCAN+rVV10 relaxation of a strained layer in VASP, 2 runs (32 atoms): 817 to 1,691 s each on 16 vCPUs (AMD EPYC, Intel Xeon).", "r²SCAN and HSE06 levels of a strained layer in VASP, 2 runs (32 atoms): 1,006 to 4,458 s each on 16 vCPUs (AMD EPYC, Intel Xeon).", "r²SCAN levels of a strained layer, without and with spin–orbit coupling, in VASP, 2 runs (32 atoms): 559 to 1,042 s each on 16 vCPUs (AMD EPYC, Intel Xeon).", "r²SCAN relaxation of the superlattice in VASP, 2 runs (96 atoms): 3,300 to 3,647 s each on 60 vCPUs (AMD EPYC)."]}